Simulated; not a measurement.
{"formula": "Cs5P5Se12", "space_group": "P-4", "property": "relaxed structure and ground state", "method": {"name": "PBE+D3", "program": "dft", "in_general": "The crystal is relaxed with density functional theory in a plane-wave PAW code, using PBE+D3, with spin. That is PBE, a GGA functional, with the D3(BJ) correction for dispersion forces. DFT starts from a learned potential's guess (PET-MAD or PET-OMat) where that lies near the starting structure, and from the starting structure too where the guess goes far. A few collinear magnetic orders are tried wherever a moment survives, and the relaxation keeps the starting symmetry unless such an order lowers it. All this is at 0 K, for perfectly ordered crystals, without zero-point energy, spin–orbit coupling or a Hubbard U."}, "structure": {"cell": {"a": 13.812, "c": 7.534}, "sites": [["Cs", "2e", 0, 0, 0.2483], ["Cs", "4h", 0.0304, 0.3223, 0.2537], ["Cs", "4h", 0.3205, 0.3447, 0.7323], ["P", "2g", 0, 0.5, 0.7512], ["P", "4h", 0.1143, 0.745, 0.748], ["P", "4h", 0.2015, 0.6054, 0.7387], ["Se", "4h", 0.0359, 0.3139, 0.7488], ["Se", "4h", 0.1304, 0.5204, 0.964], ["Se", "4h", 0.1522, 0.8233, 0.506], ["Se", "4h", 0.1533, 0.8182, 0.994], ["Se", "4h", 0.1573, 0.5297, 0.4966], ["Se", "4h", 0.3535, 0.6273, 0.7786]], "relaxed_in": "PBE+D3", "starting_structure": "a measured one from the Crystallography Open Database", "before_relaxation": {"space_group": "P-4", "cell": {"a": 13.968, "c": 7.546}, "sites": [["Cs", "2e", 0, 0, 0.2477], ["Cs", "4h", 0.0355, 0.324, 0.2544], ["Cs", "4h", 0.3124, 0.3453, 0.7288], ["P", "2g", 0, 0.5, 0.754], ["P", "4h", 0.1125, 0.7436, 0.7463], ["P", "4h", 0.1994, 0.6076, 0.7322], ["Se", "4h", 0.0355, 0.3129, 0.7479], ["Se", "4h", 0.1275, 0.5222, 0.9526], ["Se", "4h", 0.1473, 0.822, 0.5089], ["Se", "4h", 0.1492, 0.8144, 0.991], ["Se", "4h", 0.1651, 0.5356, 0.4867], ["Se", "4h", 0.3466, 0.6302, 0.7868]]}}, "values": {"volume_Å3_per_atom": 32.67, "density_g_per_cm3": 4.08, "formation_energy_eV_per_atom": -0.615, "band_gap_eV": 1.36, "least_direct_gap_eV": 1.49, "magnetic_order": "none"}, "measured": ["Measured at 292 K: a = 13.968 Å and c = 7.546 Å (Chung et al., Chemical Communications, 2007; COD 7102351). The relaxed volume is 2.4% smaller. In the measured cell, the relaxed fractional coordinates put every atom within 0.16 Å of its measured place."], "notes_on_the_results": {"notes": ["Relaxed Cs₅P₅Se₁₂: space group P-4, 44 atoms in the primitive cell, 32.67 Å³ per atom, 4.08 g/cm³", "Neighbours: Cs1 has 8 Se (2 at 3.72, 4 at 3.76 and 2 at 3.80 Å), 2 Cs at 3.74 and 3.79 Å and 2 P at 3.86 Å [2 more Se at 4.36 Å]. Cs2 has 10 Se at 3.59 to 3.83 Å. Cs3 has 11 Se at 3.74 to 4.53 Å. P1 has 4 Se (2 at 2.43 and 2 at 2.62 Å). P2 has 3 Se (2 at 2.18 and 1 at 2.23 Å), 1 P at 2.27 Å and 1 Cs at 3.86 Å. P3 has 3 Se (1 at 2.14, 1 at 2.19 and 1 at 2.29 Å) and 1 P at 2.27 Å. Se1 has 2 P at 2.23 and 2.62 Å (101° apart) and 3 Cs (1 at 3.73, 1 at 3.81 and 1 at 3.96 Å). Se2 has 2 P at 2.29 and 2.43 Å (84° apart) and 4 Cs at 3.76 to 4.34 Å. Se3 and Se4 have 1 P at 2.18 Å and 5 Cs at 3.59 to 3.86 Å. Se5 has 1 P at 2.19 Å and 4 Cs at 3.74 to 3.84 Å. Se6 has 1 P at 2.14 Å and 4 Cs (3 at 3.76 to 3.95 and 1 at 4.53 Å).", "Formation energy: −0.615 eV per atom, from bcc Cs (space group Im-3m), black P (space group Cmce; measured enthalpies usually start from red P or else from white P, which lies higher) and trigonal Se (space group P3_121).", "Magnetism: no moments survive from a start with parallel spins.", "Band gap (PBE+D3): 1.36 eV, indirect, from Γ to M. The least direct gap is 1.49 eV, at M."]}, "run_times": {"this_calculation": ["The learned potential PET-MAD, first guess at the structure, which DFT may not use (44 atoms): 14 s on 4 vCPUs (AMD EPYC).", "PBE+D3 single point (44 atoms, 8 k-points, spin-polarised): 6.4 min on 4 vCPUs (Intel Xeon).", "PBE+D3 single point (44 atoms, 45 k-points): 35 s on 16 vCPUs (AMD EPYC).", "PBE+D3 relaxation (44 atoms, 8 k-points, 8 steps): 39 s on 16 vCPUs (AMD EPYC).", "PBE+D3 single point with band energies, 2 runs (44 atoms, 8 k-points): 39 s (bands at 28 k-points) and 95 s (bands at 45 k-points) on 16 vCPUs.", "s-dftd3, D3 dispersion energies at several volumes (44 atoms): 1 s on 4 vCPUs (AMD EPYC).", "Together these used 82 vCPU-minutes."]}}